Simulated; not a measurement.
{"formula": "Na3Ag(CO3)2", "space_group": "C2/m", "property": "band gap", "method": {"name": "HSE06, without phonons or spin–orbit coupling, but for the values that name the coupling", "program": "dft", "known_error": "In our tests on crystals other than halides to which it gave 4 to 6 eV, HSE06 missed 14 measured band gaps by 0.4 eV on average, nearly always too narrow, and 28 edges of absorption by as much, either way."}, "notes": ["Coordinates of k are in the reciprocal axes of the conventional cell."], "structure": {"cell": {"a": 9.034, "b": 5.29, "c": 6.153, "beta": 106.85}, "sites": [["Na", "2a", 0, 0, 0], ["Na", "4i", 0.3307, 0, 0.7555], ["Ag", "2c", 0, 0, 0.5], ["C", "4i", 0.3463, 0, 0.2399], ["O", "4i", 0.2319, 0, 0.3236], ["O", "8j", 0.0951, 0.2906, 0.8053]], "relaxed_in": "r²SCAN", "starting_structure": "a calculated one, made by putting other elements into a structure from the Materials Project or the Crystallography Open Database and relaxing it with the learned potential PET-OMat"}, "values": {"band_gap_eV": 4.02, "gap_type": "direct", "valence_top_at": "Γ", "conduction_bottom_at": "Γ", "least_direct_gap_eV": 4.02, "band_gap_with_spin_orbit_eV": 4.0}, "ground_state": {"method": "r²SCAN", "program": "dft", "energy_above_hull_meV_per_atom": 49, "band_gap_eV": 2.78, "magnetic_order": "none"}, "notes_on_the_results": {"notes": ["The valence bands are as high at the zone-boundary point k = (1, 0, 0), to within 0.01 eV.", "The gap with spin–orbit coupling is HSE06's, less the 0.02 eV that the coupling takes from the gap in r²SCAN on this structure."]}, "run_times": {"this_property": ["HSE06 single point with band energies (12 atoms, 75 k-points, bands at 3 k-points): 16 s on 16 vCPUs (Intel Xeon).", "r²SCAN+SOC single point with band energies (12 atoms, 75 k-points, with a search for the band edges over many further k-points): 17 s on 16 vCPUs (Intel Xeon).", "Together these used 8.8 vCPU-minutes.", "Of these, the runs added for a study of the band edges with spin–orbit coupling (methods run: r²SCAN+SOC) used 4.5 vCPU-minutes.", "A calculation may also rest on runs that weren't added for it."]}}